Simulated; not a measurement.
{"formula": "RbMnSb", "space_group": "P4/nmm", "property": "magnetocrystalline anisotropy and orbital moments", "method": {"name": "r²SCAN with spin–orbit coupling, in the projected form, by second variation", "program": "dft", "known_error": "On insulators with first-row d³ or high-spin d⁵ ions in our tests, it missed the measured anisotropy by up to 0.35 meV per magnetic atom. On eight of those in the DFT code, second variation missed by up to 0.13 meV, which was half of that crystal's measured value, and gave the wrong sign for one with a tiny anisotropy. r²SCAN has no unique form for spins that can tilt. On 60 random magnets with small cells, in the DFT code but with older PAW data and coarser k-meshes, the spin–orbit part in its multicollinear form, which we trust less, differed from the projected form's by a median of 21%, and had the other sign for 6. In the projected form, second variation came within 10% of self-consistent runs for 56 of the 58 of those that had both."}, "notes": ["In the calculated order, spins are opposed in all of the Mn–Mn pairs at 3.32 Å and in none at 4.69 Å. The real crystal's pattern can be another.", "None of the insulators with first-row d³ or high-spin d⁵ ions that we set against measurement had a measured anisotropy over 0.3 meV per magnetic atom. Where the calculated one was larger, PBE and r²SCAN have differed by as much as a factor of two or three.", "The anisotropy is for 0 K, and includes the dipolar energy. We haven't tested the orbital moments against measurements.", "The remaining notes are on the crystal's structure and ground state.", "Without a U, the gap in r²SCAN+rVV10 of a compound with moments on an open d shell can be several times too narrow.", "With spin–orbit coupling a gap in r²SCAN+rVV10 is usually too narrow, so it needn't be nearer the real one than the gap without.", "r²SCAN+rVV10 can choose the wrong magnetic order, or give one to a crystal that really has none."], "structure": {"origin_choice": 2, "cell": {"a": 4.694, "c": 8.447}, "sites": [["Rb", "2c", 0.25, 0.25, 0.3524], ["Mn", "2a", 0.75, 0.25, 0], ["Sb", "2c", 0.25, 0.25, 0.8187]], "relaxed_in": "r²SCAN+rVV10", "starting_structure": "a measured one from the Crystallography Open Database"}, "values": {"anisotropy_constant_MJ_per_m3": 0.74, "anisotropy_energy_meV_per_magnetic_atom": 0.43, "easy_axis": "c", "direction_is_clear_of_the_known_error": true, "orbital_moments_μB": {"spins along c": {"Mn": 0.033}, "spins along a": {"Mn": 0.022}}}, "ground_state": {"method": "r²SCAN+rVV10", "program": "dft", "energy_above_hull_meV_per_atom": 0, "magnetic_order": "antiferromagnetic"}, "notes_on_the_results": {"notes": ["Spin–orbit coupling is added to the collinear state by second variation. In r²SCAN the spin moments within atomic spheres are Mn ±4.28 μB. Without spin–orbit coupling, and on a rough k-mesh, the gap is about 1.3 eV.", "The easy axis is c. Spins at right angles to it, along a, cost 0.43 meV per magnetic atom more, so K = 0.74 MJ/m³.", "In meV per magnetic atom, the energy along a less that along c is made of +0.372 from spin–orbit coupling in second variation and +0.056 from the dipolar fields between the atoms (without a sample's shape). Half the change in each element's spin–orbit energy is Rb +0.000, Mn +0.139, Sb +0.221. That splits what two elements cause together equally between them, and would add up to the first part if second order were exact.", "Orbital moments are means over a site's atoms, projected on orthogonalised (Löwdin) atomic orbitals, in second variation, and positive where parallel to the atom's spin.", "The dipolar part is summed over the spin density of the run without spin–orbit coupling. It leaves out each atom's field on itself, taking an atom to be all the points that lie nearest to it. With touching spheres as the atoms, it would be +0.058 meV per magnetic atom, in place of +0.056.", "In its projected form, r²SCAN sees the spin density only along the direction that is being tested, so a tilt of the spins away from that direction has no exchange field.", "The finest k-mesh has 288 points, with a smearing of 0.05 eV. The directions are compared by their free energies at that smearing. The PAW data and the cutoff, of 528 eV, are the defaults of the DFT code."]}, "run_times": {"this_property": ["r²SCAN single point (12 atoms, 36 k-points, spin-polarised): 28 s on 4 vCPUs (Intel Xeon).", "NumPy and SciPy, dipolar sum over the spin density: 12 s on 4 vCPUs (Intel Xeon).", "r²SCAN single point with force-theorem magnetic anisotropy, continued from the converged state, 2 runs (12 atoms, 36 k-points, spin-polarised): 3.0 min and 4.3 min (288-point k-mesh for the non-self-consistent bands) on 4 vCPUs (Intel Xeon).", "Together these used 32 vCPU-minutes."]}}